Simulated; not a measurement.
{"formula": "Y2BeAlBO7", "space_group": "P2_1", "property": "electric field gradients and quadrupole couplings", "method": {"name": "r²SCAN", "program": "dft", "known_error": "In our tests on 74 crystals, 83 quadrupole couplings of various elements lay typically 10% from the measured ones, and within 25% four times in five, though small ones can be far off."}, "notes": ["The gradients are for atoms at rest. Vzz is the tensor's principal value of largest size. A coupling is the size of eQVzz/h, for the isotope's tabulated quadrupole moment Q (Stone, IAEA, INDC(NDS)-0833, 2021). A site's number counts its element's sites in the structure's order.", "The remaining notes are on the crystal's structure and ground state.", "The gap in r²SCAN is typically 20 to 30% too narrow, by our tests."], "caution": "Some of these results are doubtful; see the notes after them.", "values": {"sites": {"Y1": {"Vzz_1e21_V_per_m2": -9.41, "asymmetry": 0.27}, "Y2": {"Vzz_1e21_V_per_m2": -12.9, "asymmetry": 0.11}, "Be": {"Vzz_1e21_V_per_m2": -0.3, "asymmetry": 0.15, "isotope": "9Be", "quadrupole_coupling_size_MHz": 0.381, "highest_NQR_line_MHz": 0.191}, "Al": {"Vzz_1e21_V_per_m2": 1.03, "asymmetry": 0.56, "Vzz_axis": "at 80° to its shortest bond (to O)", "isotope": "27Al", "quadrupole_coupling_size_MHz": 3.64, "highest_NQR_line_MHz": 1.03}, "B": {"Vzz_1e21_V_per_m2": -0.67, "asymmetry": 0.69, "isotope": "11B", "quadrupole_coupling_size_MHz": 0.657, "highest_NQR_line_MHz": 0.354}, "O1": {"Vzz_1e21_V_per_m2": -1.29, "asymmetry": 0.76, "isotope": "17O", "quadrupole_coupling_size_MHz": 0.796, "highest_NQR_line_MHz": 0.219}, "O2": {"Vzz_1e21_V_per_m2": 6.06, "asymmetry": 0.06, "isotope": "17O", "quadrupole_coupling_size_MHz": 3.75, "highest_NQR_line_MHz": 1.12}, "O3": {"Vzz_1e21_V_per_m2": 1.19, "asymmetry": 0.91, "isotope": "17O", "quadrupole_coupling_size_MHz": 0.739, "highest_NQR_line_MHz": 0.198}, "O4": {"Vzz_1e21_V_per_m2": 1.46, "asymmetry": 0.83, "isotope": "17O", "quadrupole_coupling_size_MHz": 0.904, "highest_NQR_line_MHz": 0.246}, "O5": {"Vzz_1e21_V_per_m2": 5.21, "asymmetry": 0.21, "isotope": "17O", "quadrupole_coupling_size_MHz": 3.23, "highest_NQR_line_MHz": 0.959}, "O6": {"Vzz_1e21_V_per_m2": 5.41, "asymmetry": 0.27, "isotope": "17O", "quadrupole_coupling_size_MHz": 3.35, "highest_NQR_line_MHz": 0.99}, "O7": {"Vzz_1e21_V_per_m2": 5.3, "asymmetry": 0.23, "isotope": "17O", "quadrupole_coupling_size_MHz": 3.28, "highest_NQR_line_MHz": 0.973}}}, "structure": {"cell": {"a": 4.706, "b": 7.311, "c": 7.325, "beta": 90.02}, "sites": [["Y", "2a", 0.0008, 0, 0.0954], ["Y", "2a", 0.0129, 0.3263, 0.4234], ["Be", "2a", 0.4475, 0.5298, 0.6134], ["Al", "2a", 0.4984, 0.6624, 0.2443], ["B", "2a", 0.4321, 0.8019, 0.8856], ["O", "2a", 0.2178, 0.0251, 0.3861], ["O", "2a", 0.2621, 0.3071, 0.1043], ["O", "2a", 0.2821, 0.3387, 0.6818], ["O", "2a", 0.2837, 0.5847, 0.4205], ["O", "2a", 0.2859, 0.7421, 0.0628], ["O", "2a", 0.292, 0.9825, 0.8409], ["O", "2a", 0.3191, 0.6775, 0.7507]], "relaxed_in": "r²SCAN", "starting_structure": "a calculated one from the Materials Project"}, "ground_state": {"method": "r²SCAN", "program": "dft", "energy_above_hull_meV_per_atom": 0, "magnetic_order": "none"}, "notes_on_the_results": {"notes": ["By Löwdin's projections, Al's p orbital along the axis of Vzz holds 0.40 electrons, and the two across it 0.40 each on average. These counts move charge from anions to cations, so they compare only between sites with like neighbours, and to about 0.03 electron. In our tests an imbalance of under 0.2 electron followed the gradient poorly.", "Where the asymmetry is near 1, Vzz's sign and axis say little."]}, "run_times": {"this_property": ["r²SCAN single point with electric field gradients (24 atoms, 144 k-points): 11 s on 16 vCPUs (AMD EPYC).", "r²SCAN single point (24 atoms, 144 k-points): 18 s on 16 vCPUs (AMD EPYC).", "Together these used 7.7 vCPU-minutes."]}}